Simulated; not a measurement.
{"formula": "Cr2NiRh", "space_group": "P4/mmm", "property": "magnetocrystalline anisotropy and orbital moments", "method": {"name": "r²SCAN with spin–orbit coupling, in the projected form, by second variation, summed by tetrahedra, without the spins' canting", "program": "dft", "known_error": "On 20 ferromagnetic metals in our tests, given their measured structures and orders, it had the measured easy direction for 16 and the anisotropy constant within a factor of two for 10, but another order can reverse its sign. r²SCAN has no unique form for spins that can tilt. On 60 random magnets with small cells, in the DFT code but with smearing, older PAW data and coarser k-meshes, the spin–orbit part in its multicollinear form, which we trust less, differed from the projected form's by a median of 21%, and had the other sign for 6."}, "notes": ["In the calculated order, spins are opposed in all of the Cr–Cr pairs at 2.60 Å and in none at 3.68 Å. The real crystal's pattern can be another.", "The anisotropy is for 0 K, and includes the dipolar energy. We haven't tested the orbital moments against measurements.", "The remaining notes are on the crystal's structure and ground state.", "r²SCAN puts the magnetic metals Cr, Fe and Co too low in energy beside many of their compounds, so one that has been made can seem unstable, most of all where that element is among its competing phases.", "r²SCAN can give a metal moments that are too large, or that the real one lacks, and can choose the wrong order.", "r²SCAN's large moments on Cr made several metals' volumes over 5% too large in our tests."], "structure": {"cell": {"a": 3.683, "c": 3.715}, "sites": [["Cr", "2e", 0, 0.5, 0.5], ["Ni", "1a", 0, 0, 0], ["Rh", "1c", 0.5, 0.5, 0]], "relaxed_in": "r²SCAN", "starting_structure": "a calculated one from the Alexandria database"}, "values": {"anisotropy_constant_MJ_per_m3": -0.58, "anisotropy_energy_meV_per_magnetic_atom": -0.091, "easy_plane_at_right_angles_to": "c", "direction_is_clear_of_the_k_point_error": true, "orbital_moments_μB": {"spins along c": {"Cr": -0.009}, "spins along a": {"Cr": 0.0}}}, "ground_state": {"method": "r²SCAN", "program": "dft", "energy_above_hull_meV_per_atom": 5, "magnetic_order": "antiferromagnetic"}, "notes_on_the_results": {"notes": ["Spin–orbit coupling is added to the collinear state by second variation. In r²SCAN the spin moments within atomic spheres are Cr ±2.71 μB.", "The spins lie in the plane at right angles to c. Along c they cost 0.091 meV per magnetic atom more, so K = −0.58 MJ/m³, to within about 0.05 from the k-points and how they are summed.", "In meV per magnetic atom, the energy along a less that along c is made of −0.153 from spin–orbit coupling in second variation with smearing, +0.004 from removing the smearing and +0.058 from the dipolar fields between the atoms (without a sample's shape). Half the change in each element's spin–orbit energy is Cr +0.079, Ni −0.011, Rh −0.217. That splits what two elements cause together equally between them, and would add up to the first part if second order were exact.", "Orbital moments are means over a site's atoms, projected on orthogonalised (Löwdin) atomic orbitals, in second variation, and positive where parallel to the atom's spin.", "The dipolar part is summed over the spin density of the run without spin–orbit coupling. It leaves out each atom's field on itself, taking an atom to be all the points that lie nearest to it. With touching spheres as the atoms, it would be +0.059 meV per magnetic atom, in place of +0.058.", "In its projected form, r²SCAN sees the spin density only along the direction that is being tested, so a tilt of the spins away from that direction has no exchange field. Symmetry lets the spins cant when they lie along some of these directions. The projected form leaves out the energy of that canting, which can exceed the whole anisotropy, and reverse its sign.", "The finest k-mesh has 5,488 points. The directions' energies are summed on it by tetrahedra, which have no smearing but converge more slowly with the k-mesh. The density, the spin and orbital moments and the elements' shares have a Gaussian smearing of 0.1 eV. The PAW data and the cutoff, of 528 eV, are the defaults of the DFT code."]}, "run_times": {"this_property": ["r²SCAN single point (4 atoms, 686 k-points, spin-polarised): 14 s on 4 vCPUs (Intel Xeon).", "NumPy and SciPy, dipolar sum over the spin density: 1 s on 4 vCPUs (Intel Xeon).", "r²SCAN single point with force-theorem magnetic anisotropy, continued from the converged state (4 atoms, 686 k-points, 5,488-point k-mesh for the non-self-consistent bands, spin-polarised): 1.9 min on 4 vCPUs (Intel Xeon).", "Together these used 8.7 vCPU-minutes."]}}